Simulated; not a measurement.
{"title": "First ligand exchange, on hydroxylated α-Al₂O₃(0001), with 15.3 bridging OH per nm²: ZrCl₄ binds at O–H and loses Cl as HCl", "sort": "first ligand exchange", "process": "Steps of this sort occur in a precursor's half-cycle of atomic layer deposition. These molecules and this surface are one of many combinations that were calculated for comparison, and need not be a working process.", "equation": "O–H* + ZrCl₄ → O–ZrCl₃* + HCl", "notation": "A star marks what is bound to the surface.", "surface": "hydroxylated α-Al₂O₃(0001), with 15.3 bridging OH per nm²", "molecules": ["ZrCl₄, zirconium tetrachloride", "HCl, hydrogen chloride"], "series": [{"series": "on several surfaces: ZrCl₄ binds at X–H and loses Cl as HCl", "what_changes": "the surface", "here": "hydroxylated α-Al₂O₃(0001), with 15.3 bridging OH per nm²"}, {"series": "on hydroxylated α-Al₂O₃(0001), with 15.3 bridging OH per nm²: MCl₄ binds at O–H and loses Cl as HCl", "what_changes": "the central atom M", "here": "Zr"}, {"series": "on hydroxylated α-Al₂O₃(0001), with 15.3 bridging OH per nm²: ZrL₄ binds at O–H and loses L as HL", "what_changes": "the ligand L", "here": "Cl"}, {"series": "on hydroxylated α-Al₂O₃(0001), with 15.3 bridging OH per nm²: ZrCl₄ loses one Cl after another, the first as it arrives from the gas", "what_changes": "the number of ligands already lost", "here": 0}], "method": {"slab": "The slab was cut from the bulk crystal, with 4 Al–O₃–Al layers, of which the lowest is held. Each outer Al was replaced by three H. Its back is bare and relaxed. The cell has r²SCAN+rVV10's own lattice constants. For this record DFT relaxed all but the 35 held atoms of the slab's 154 (Al₄₉H₂₁O₈₄), in a periodic cell of 12.58 by 12.58 Å at 120° (1.37 nm²) that is 22.5 Å high.", "dft": "Plane-wave PAW DFT in our DFT code, with a cutoff of 540 eV (around which the plane waves fade out), the Γ point alone, Gaussian smearing of 0.01 eV and a dipole correction. Each gas is one molecule in a box, at the same cutoff. Structures were converged on r²SCAN+rVV10's own forces, to 0.03 eV/Å unless a doubt says otherwise, by our optimiser, in which a learned potential only chooses the next point. Each energy is then a single point with a search for lower electronic states, magnetic ones included. The values in HSE06-D3(BJ), rev-vdW-DF2, RPBE and ωB97M-V are such single points on r²SCAN+rVV10's structures, and not those methods' own minima or saddles. RPBE has no dispersion term, so can put a state that dispersion binds, as it does a large adsorbed molecule, far too high.", "search": "Paths were searched with the potential PET-MAD (PET-MAD-S 1.6, learned from r²SCAN without spin), with D3(BJ) added. From 28 choices of reacting atoms it relaxed 204 poses with the bonds half made, tried to climb from 32 of them to saddles, and drove the bonds from 20 other starts, and found 34 paths, repeats included. The choices were of these sorts: at an OH bonded to two Al, with that group's own hydrogen; at an OH bonded to two Al, with the proton of a neighbour, an OH bonded to two Al; at an OH bonded to two Al, with that group's own hydrogen, from a start that also touches an OH bonded to two Al. A second learned potential made 171 further searches for saddles and relaxed 200 poses of the adsorbed gas. The path that is given began as the second potential's proposal. 8 of the lowest paths were then tried in DFT. The record gives one that runs downhill from the gas if there is one, and otherwise the lowest, preferring those without side reactions. Each saddle has a negative curvature in DFT, and was followed down on both sides. A lower path, or another reaction altogether, may exist. Any barrier between the gas and the path's start wasn't searched for in DFT.", "zero_point_terms": "They are harmonic, from the vibrations of 12 atoms at and around the reacting bonds, with all the others held. Each is for r²SCAN+rVV10's own states, and needn't suit a method whose value is between others.", "warnings": "The optimiser's points go through the program's interface for dynamics, which can warn of a trajectory's energy whenever the search jumps to an unrelated structure. A real change of electronic state at a given structure shows against its single point, and is then listed as a doubt."}, "known_errors": ["This sort of step missed our check against measurements. Against 4 measured apparent activation energies, of silanes with silica's OH and of water with Al–CH₃, with zero-point terms added, r²SCAN+rVV10 was off by 0.27 eV on average (31% of their mean size), and too low in 2. On the same structures the error was 0.26 eV (30%) in HSE06-D3(BJ), 0.28 eV (33%) in rev-vdW-DF2, 0.48 eV (56%) in RPBE. Of 5 differences over 0.3 eV between those cases, r²SCAN+rVV10 had the right sign in 3, and was off by 0.45 eV (55%) on average. One reference was measured in supercritical CO₂, and one is our slope through two measured rates. No barrier of a metal precursor, or on a nitride, was checked. As a rough test of energies, one molecule's ligand exchanges in r²SCAN+rVV10 released this share of a whole cycle's measured heat, which includes the film's condensation: 72% for Al₂O₃.", "In 97 random steps of this kind, searched with one potential, a second search with twice the tries found a path more than 0.1 eV lower, or one with no barrier, in 16, where barriers averaged 0.9 eV. Three slower ones hadn't ended, and neither search can find a mechanism that wasn't among its routes.", "On our structures, mostly of non-metals, VASP's single points repeated 133 of r²SCAN+rVV10's barriers to 0.008 eV on average (1% of their mean size), and 159 reaction energies to 0.012 eV (1%). A finer k-mesh moved such values by under 0.01 eV on average (under 1%), and by 0.17 eV at most.", "Energies are electronic ones, extrapolated to no smearing, with no zero-point, thermal or entropy terms and no spin–orbit coupling. They hold for this slab and coverage, and the slab's size wasn't varied for this case."], "doubts": ["Some of these results are doubtful; see the notes after them."], "reacting_bonds": {"site_and_mechanism": "at an OH bonded to two Al, with the proton of a neighbour, an OH bonded to two Al", "bonds_to_form": ["H135–Cl156", "Zr155–O128"], "bonds_to_break": ["O114–H135"], "bonds_free_to_break_or_stay": ["Zr155–Cl156"]}, "outcome": "One saddle was found on the path.", "values": [{"quantity": "barrier", "definition": "The energy of the saddle less that of the path's start.", "eV": {"r²SCAN+rVV10": 1.16, "HSE06-D3(BJ)": 1.2, "rev-vdW-DF2": 1.07, "RPBE": 1.06, "ωB97M-V": 1.28}, "agreement": "The slab's 4 methods with dispersion span 0.21 eV, or 18% of r²SCAN+rVV10's value.", "zero_point_term_to_add_eV": {"r²SCAN+rVV10": -0.15}}, {"quantity": "saddle's energy from the gas", "definition": "The energy of the saddle less that of the reactants apart. It's negative where the saddle lies below the gas's level.", "eV": {"r²SCAN+rVV10": -1.53, "HSE06-D3(BJ)": -1.77, "rev-vdW-DF2": -1.32, "RPBE": 0.43, "ωB97M-V": -1.59}, "agreement": "The slab's 4 methods with dispersion agree on the sign, and span 0.45 eV, or 29% of r²SCAN+rVV10's value. RPBE, without dispersion, has the opposite sign to r²SCAN+rVV10.", "zero_point_term_to_add_eV": {"r²SCAN+rVV10": -0.12}}, {"quantity": "reverse barrier, with further reactions", "definition": "The energy of the saddle less that of the path's end. It isn't that of the equation as written, since other bonds have changed too (in the path's end, O129–H135 formed, and H135–Cl156 parted).", "eV": {"r²SCAN+rVV10": 0.84, "HSE06-D3(BJ)": 0.91, "rev-vdW-DF2": 0.84, "RPBE": 0.97, "ωB97M-V": 0.81}, "agreement": "The slab's 4 methods with dispersion span 0.10 eV, or 12% of r²SCAN+rVV10's value.", "zero_point_term_to_add_eV": {"r²SCAN+rVV10": -0.07}}, {"quantity": "adsorption energy", "definition": "The energy of the path's start less that of the reactants apart. It's negative where the gas binds, before it reacts. Only places near the reacting sites were searched.", "eV": {"r²SCAN+rVV10": -2.69, "HSE06-D3(BJ)": -2.97, "rev-vdW-DF2": -2.4, "RPBE": -0.63, "ωB97M-V": -2.87}, "agreement": "The slab's 4 methods with dispersion agree on the sign, and span 0.57 eV, or 21% of r²SCAN+rVV10's value. RPBE, without dispersion, has the same sign as r²SCAN+rVV10.", "zero_point_term_to_add_eV": {"r²SCAN+rVV10": 0.03}}, {"quantity": "reaction energy", "definition": "The energy of the products apart less that of the reactants apart. It's negative where the step releases energy. The surface after was relaxed from this path's end, and may not be in its lowest form.", "eV": {"r²SCAN+rVV10": -1.67, "HSE06-D3(BJ)": -1.97, "rev-vdW-DF2": -1.51, "RPBE": -0.41, "ωB97M-V": -1.86}, "agreement": "The slab's 4 methods with dispersion agree on the sign, and span 0.46 eV, or 28% of r²SCAN+rVV10's value. RPBE, without dispersion, has the same sign as r²SCAN+rVV10.", "zero_point_term_to_add_eV": {"r²SCAN+rVV10": -0.14}}, {"quantity": "reaction energy to the lowest product found", "definition": "The same equation's energy, to the lowest product of a separate search over sites and conformers, which a learned potential proposed and DFT relaxed. No path to that product was calculated. This case's series take this value. Its route or site, before it relaxed: at an OH bonded to two Al, with that group's own hydrogen, from a start that also touches an OH bonded to two Al. In it O114 is bonded to H135, Al110, Al100 and Zr155; O121 is bonded to Al107, Al100 and Zr155; Zr155 is bonded to O121, O128, O114, Cl158, Cl159 and Cl156.", "eV": {"r²SCAN+rVV10": -1.8, "HSE06-D3(BJ)": -2.11, "rev-vdW-DF2": -1.64, "RPBE": -0.56, "ωB97M-V": -2.01}, "agreement": "The slab's 4 methods with dispersion agree on the sign, and span 0.47 eV, or 26% of r²SCAN+rVV10's value. RPBE, without dispersion, has the same sign as r²SCAN+rVV10."}, {"quantity": "reaction energy before anything leaves, with further reactions", "definition": "The energy of the path's end less that of the reactants apart. It isn't that of the equation as written, since other bonds have changed too (in the path's end, O129–H135 formed, and H135–Cl156 parted).", "eV": {"r²SCAN+rVV10": -2.37, "HSE06-D3(BJ)": -2.68, "rev-vdW-DF2": -2.16, "RPBE": -0.54, "ωB97M-V": -2.4}, "agreement": "The slab's 4 methods with dispersion agree on the sign, and span 0.52 eV, or 22% of r²SCAN+rVV10's value. RPBE, without dispersion, has the same sign as r²SCAN+rVV10.", "zero_point_term_to_add_eV": {"r²SCAN+rVV10": -0.05}}, {"quantity": "desorption energy of what leaves, with further reactions", "definition": "The energy of the products apart less that of the path's end. It includes the surface's relaxation afterwards, and no barrier to it was searched for. It isn't that of the equation as written, since other bonds have changed too (in the path's end, O129–H135 formed, and H135–Cl156 parted).", "eV": {"r²SCAN+rVV10": 0.7, "HSE06-D3(BJ)": 0.71, "rev-vdW-DF2": 0.66, "RPBE": 0.13, "ωB97M-V": 0.54}, "agreement": "The slab's 4 methods with dispersion agree on the sign, and span 0.17 eV, or 24% of r²SCAN+rVV10's value. RPBE, without dispersion, has the same sign as r²SCAN+rVV10.", "zero_point_term_to_add_eV": {"r²SCAN+rVV10": -0.09}}], "rate_constants": {"about": "log₁₀ of rates in s⁻¹ over one saddle at one site, by harmonic transition-state theory. Each takes its method's energies, and r²SCAN+rVV10's quantum vibrations of the atoms that the zero-point terms cover, with those under 50 cm⁻¹ raised to that. The spread is that of the methods with dispersion. It isn't the whole error, since tunnelling, other paths, anharmonic motion and the other atoms' entropy are left out. None is given where a barrier is too low for the theory, or from a molecule that the method binds by under 3kT. They haven't been checked against measurements, and aren't rates of growth or etching.", "tables": [{"of": "From the path's start over the saddle. The molecule can desorb instead, so this doesn't rank gases by how readily they react.", "rates": [{"celsius": 100, "log10_per_second": {"r²SCAN+rVV10": -0.8, "HSE06-D3(BJ)": -1.3, "rev-vdW-DF2": 0.4, "RPBE": 0.6, "ωB97M-V": -2.4}, "spread_in_decades": 2.8}, {"celsius": 200, "log10_per_second": {"r²SCAN+rVV10": 2.1, "HSE06-D3(BJ)": 1.8, "rev-vdW-DF2": 3.1, "RPBE": 3.2, "ωB97M-V": 0.9}, "spread_in_decades": 2.2}, {"celsius": 300, "log10_per_second": {"r²SCAN+rVV10": 4.1, "HSE06-D3(BJ)": 3.8, "rev-vdW-DF2": 4.8, "RPBE": 5.0, "ωB97M-V": 3.0}, "spread_in_decades": 1.8}, {"celsius": 400, "log10_per_second": {"r²SCAN+rVV10": 5.4, "HSE06-D3(BJ)": 5.2, "rev-vdW-DF2": 6.1, "RPBE": 6.2, "ωB97M-V": 4.5}, "spread_in_decades": 1.6}]}]}, "states": {"about": "All of these are r²SCAN+rVV10's, unless a key names another method. An atom's number is its place in the cell, and a bonded neighbour is any atom within about 1.3 times the sum of the covalent radii, which at a saddle can be a mere contact. Energies count from the surface before the step, with any arriving gas far away. An imaginary wavenumber is from DFT's curvature along a direction that the optimiser's model gave, so its size is a lower limit. Stiff vibrations are the harmonic ones above 1300 cm⁻¹, of the atoms around the reacting bonds alone. A slab's gap and edges are those of the whole thin slab at its k-points, surface states and underside included, so they aren't the material's own. Where a molecule has no bound empty level, its LUMO is a state of its box. The dipole is the whole cell's, and is positive where its positive end is on top.", "in_order": [{"state": "the surface before the step", "is": "a minimum", "lengths_Å": {"O114–H135": 0.96}, "stiff_vibrations_per_cm": [3614, 3838], "bonded_neighbours_Å": {"O114": "H135 0.96, Al110 1.83, Al100 1.94", "O128": "H151 0.97, Al109 1.82, Al100 1.93", "H135": "O114 0.96"}, "bader_charges_e": {"O114": -1.43, "O128": -1.5, "H135": 0.57}, "gap_eV": {"r²SCAN+rVV10": 5.0, "HSE06-D3(BJ)": 5.69}, "band_edges_from_the_vacuum_eV": {"r²SCAN+rVV10": {"highest_filled": -5.57, "lowest_empty": -0.57}, "HSE06-D3(BJ)": {"highest_filled": -6.32, "lowest_empty": -0.63}}, "dipole_e_Å": 0.84}, {"state": "the arriving gas", "is": "a molecule of ZrCl₄", "lengths_Å": {"Zr155–Cl156": 2.32}, "bonded_neighbours_Å": {"Zr155": "Cl157 2.32, Cl156 2.32, Cl159 2.32, Cl158 2.32", "Cl156": "Zr155 2.32"}, "bader_charges_e": {"Zr155": 2.35, "Cl156": -0.59}, "homo_lumo_gap_eV": {"r²SCAN+rVV10": 5.3, "HSE06-D3(BJ)": 6.2}}, {"state": "the path's start", "is": "a minimum", "energy_eV": -2.69, "lengths_Å": {"H135–Cl156": 2.74, "Zr155–O128": 2.28, "O114–H135": 0.98, "Zr155–Cl156": 2.49}, "stiff_vibrations_per_cm": [3410, 3471], "bonded_neighbours_Å": {"O114": "H135 0.98, Al110 1.89, Al100 1.98, Zr155 2.35", "O128": "H151 0.98, Al109 1.89, Al100 2.00, Zr155 2.28", "H135": "O114 0.98", "Zr155": "O121 2.23, O128 2.28, O114 2.35, Cl157 2.45, Cl159 2.48, Cl156 2.49, Cl158 2.55", "Cl156": "Zr155 2.49"}, "bader_charges_e": {"O114": -1.47, "O128": -1.47, "H135": 0.64, "Zr155": 2.54, "Cl156": -0.68, "sum over the atoms from the gas": -0.16}, "gap_eV": {"r²SCAN+rVV10": 3.87, "HSE06-D3(BJ)": 4.83}, "dipole_e_Å": -0.66, "other_bonds_since_the_reactants": "O114–Zr155 and O121–Zr155 formed"}, {"state": "the saddle", "is": "a saddle", "energy_eV": -1.53, "lengths_Å": {"H135–Cl156": 1.39, "Zr155–O128": 2.28, "O114–H135": 1.54, "Zr155–Cl156": 2.94}, "angles_deg": {"O114–H135–Cl156": 154, "Zr155–Cl156–H135": 56, "Cl156–Zr155–O128": 130}, "imaginary_wavenumber_per_cm": 215, "stiff_vibrations_per_cm": [1708, 3399], "bonded_neighbours_Å": {"O114": "Al110 1.86, Al100 2.05, Zr155 2.07", "O128": "H151 0.98, Al109 1.87, Al100 2.02, Zr155 2.28", "H135": "Cl156 1.39", "Zr155": "O114 2.07, O121 2.27, O128 2.28, Cl158 2.41, Cl157 2.43, Cl159 2.50, Cl156 2.94", "Cl156": "H135 1.39, Zr155 2.94"}, "bader_charges_e": {"O114": -1.47, "O128": -1.48, "H135": 0.44, "Zr155": 2.54, "Cl156": -0.49}, "gap_eV": {"r²SCAN+rVV10": 4.33, "HSE06-D3(BJ)": 5.3}, "dipole_e_Å": -0.55, "other_bonds_since_the_reactants": "O114–Zr155 and O121–Zr155 formed"}, {"state": "the path's end", "is": "a minimum", "energy_eV": -2.37, "lengths_Å": {"H135–Cl156": 1.67, "Zr155–O128": 2.35, "O114–H135": 3.02, "Zr155–Cl156": 4.45}, "stiff_vibrations_per_cm": [1563, 3452], "bonded_neighbours_Å": {"O114": "Al110 1.80, Al100 1.95, Zr155 2.00", "O128": "H151 0.98, Al109 1.85, Al100 2.03, Zr155 2.35", "H135": "O129 1.11, Cl156 1.67", "Zr155": "O114 2.00, O121 2.28, O128 2.35, Cl158 2.36, Cl157 2.41, Cl159 2.47", "Cl156": "H135 1.67"}, "bader_charges_e": {"O114": -1.5, "O128": -1.49, "H135": 0.58, "Zr155": 2.54, "Cl156": -0.7}, "gap_eV": {"r²SCAN+rVV10": 4.37, "HSE06-D3(BJ)": 5.34}, "dipole_e_Å": -0.91, "other_bonds_since_the_reactants": "O114–Zr155, O121–Zr155 and O129–H135 formed"}, {"state": "the surface after the step", "is": "a minimum", "lengths_Å": {"Zr155–O128": 2.33}, "stiff_vibrations_per_cm": [3439], "bonded_neighbours_Å": {"O114": "Al110 1.82, Al100 1.93, Zr155 1.97", "O128": "H151 0.98, Al109 1.85, Al100 2.06, Zr155 2.33", "Zr155": "O114 1.97, O121 2.26, O128 2.33, Cl158 2.39, Cl157 2.41, Cl159 2.47"}, "bader_charges_e": {"O114": -1.48, "O128": -1.49, "Zr155": 2.54}, "gap_eV": {"r²SCAN+rVV10": 4.49, "HSE06-D3(BJ)": 5.64}, "band_edges_from_the_vacuum_eV": {"r²SCAN+rVV10": {"highest_filled": -7.22, "lowest_empty": -2.73}, "HSE06-D3(BJ)": {"highest_filled": -8.0, "lowest_empty": -2.36}}, "dipole_e_Å": -0.41, "other_bonds_since_the_reactants": "O114–Zr155 and O121–Zr155 formed"}, {"state": "the leaving gas", "is": "a molecule of HCl", "lengths_Å": {"H135–Cl156": 1.28}, "stiff_vibrations_per_cm": [2969], "bonded_neighbours_Å": {"H135": "Cl156 1.28", "Cl156": "H135 1.28"}, "bader_charges_e": {"H135": 0.29, "Cl156": -0.29}, "homo_lumo_gap_eV": {"r²SCAN+rVV10": 7.77, "HSE06-D3(BJ)": 8.29}}]}, "structures": {"about": "Positions in Å of the reacting groups and the atoms that hold them, with the vacuum along +z. The slab is periodic in its plane, so two bonded atoms may be printed a cell apart. The minima and saddles are r²SCAN+rVV10's.", "the path's start": "Al100 1.79 5.20 11.22; Al109 3.59 3.12 11.70; Al110 2.69 7.79 11.73; O114 1.54 6.58 12.62; O121 0.70 4.24 12.56; O128 3.14 4.71 12.61; O129 2.27 9.30 12.62; H135 0.65 6.99 12.64; H151 3.91 5.32 12.65; Zr155 1.72 5.02 14.38; Cl156 0.02 6.60 15.28; Cl157 3.34 6.58 15.36; Cl158 0.01 3.34 15.25; Cl159 3.24 3.31 15.32", "the saddle": "Al100 1.81 5.23 11.27; Al109 3.60 3.11 11.68; Al110 2.68 7.78 11.76; O114 1.63 6.62 12.76; O121 0.76 4.27 12.61; O128 3.20 4.68 12.61; O129 2.26 9.31 12.61; H135 1.20 7.60 13.88; H151 3.99 5.27 12.61; Zr155 1.84 5.28 14.33; Cl156 0.93 7.94 15.19; Cl157 3.80 6.24 15.41; Cl158 -0.22 4.83 15.49; Cl159 2.64 3.10 15.26", "the path's end": "Al100 1.81 5.23 11.28; Al109 3.59 3.11 11.70; Al110 2.68 7.74 11.72; O114 1.62 6.61 12.64; O121 0.71 4.31 12.65; O128 3.21 4.66 12.64; O129 2.38 9.33 12.65; H135 2.01 9.42 13.69; H151 4.00 5.24 12.62; Zr155 1.76 5.50 14.29; Cl156 1.29 9.84 15.14; Cl157 3.64 6.49 15.41; Cl158 -0.11 6.21 15.55; Cl159 1.98 3.26 15.32"}, "notes_on_the_results": {"doubts": ["By the path's end, O129–H135 formed, and H135–Cl156 parted too. The equation doesn't show that, and the energies include it."]}, "run_times": ["search for the step's paths with the learned potential PET-MAD and D3(BJ) (159 atoms): 7,098 s on 16 vCPUs (AMD EPYC).", "first guesses at the step's saddles with the learned potential PET-MAD and D3(BJ) (159 atoms): 649 s on 16 vCPUs (AMD EPYC).", "searches for saddles and their ends with a learned potential, and not DFT, 3 runs (159 atoms): 27 to 322 s each on one shared H100.", "turning groups about their bonds, with no energies: 2 s on 4 vCPUs (Intel Xeon).", "relaxations with a learned potential, and not DFT, 2 runs (157 to 159 atoms): 31 to 40 s each on one shared H100.", "checks of the proposed structures with the learned potential PET-MAD and D3(BJ), 2 runs (159 atoms): 54 to 371 s each on 8 vCPUs (AMD EPYC).", "r²SCAN+rVV10 relaxation in our DFT code, with the learned potential PET-MAD choosing the steps, 9 runs (154 to 159 atoms): 34 to 57 s each on 16 vCPUs (AMD EPYC).", "r²SCAN+rVV10 single point in our DFT code, with a search for lower electronic states, 12 runs (154 to 159 atoms): 41 to 94 s each on 16 vCPUs (AMD EPYC, Intel Xeon).", "r²SCAN+rVV10 relaxation of a molecule in our DFT code, with the learned potential PET-MAD choosing the steps, 2 runs (2 to 5 atoms): 16 to 23 s each on 8 vCPUs (AMD EPYC).", "r²SCAN+rVV10 single point of a molecule in our DFT code, with a search for lower electronic states, 2 runs (2 to 5 atoms): 12 to 25 s each on 8 vCPUs (AMD EPYC).", "r²SCAN+rVV10 search for saddles and their ends in our DFT code, with the learned potential PET-MAD choosing the steps (159 atoms): 941 s on 16 vCPUs (AMD EPYC).", "search for the lowest product with the learned potential PET-MAD and D3(BJ) (159 atoms): 374 s on 16 vCPUs (Intel Xeon).", "rev-vdW-DF2 single point in our DFT code, with a search for lower electronic states, 2 runs (154 to 157 atoms): 28 to 39 s each on 16 vCPUs (AMD EPYC).", "RPBE single point in our DFT code, with a search for lower electronic states, 2 runs (154 to 157 atoms): 21 to 25 s each on 16 vCPUs (AMD EPYC).", "HSE06-D3(BJ) single point in our DFT code, with a search for lower electronic states, 2 runs (154 to 157 atoms): 16 to 20 s each on one H200.", "ωB97M-V single point in our DFT code, with a search for lower electronic states, 2 runs (154 to 157 atoms): 19 to 26 s each on one H200.", "rev-vdW-DF2 single point of a molecule in our DFT code, with a search for lower electronic states, 2 runs (2 to 5 atoms): 13 to 18 s each on 8 vCPUs (AMD EPYC).", "RPBE single point of a molecule in our DFT code, with a search for lower electronic states, 2 runs (2 to 5 atoms): 7 to 8 s each on 8 vCPUs (AMD EPYC).", "HSE06-D3(BJ) single point of a molecule in our DFT code, with a search for lower electronic states, 2 runs (2 to 5 atoms): 9 to 18 s each on 8 vCPUs (AMD EPYC).", "ωB97M-V single point of a molecule in our DFT code, with a search for lower electronic states, 2 runs (2 to 5 atoms): 34 to 43 s each on 8 vCPUs (AMD EPYC).", "rev-vdW-DF2 single points on 4 structures in our DFT code, with a search for lower electronic states (159 atoms): 159 s on 16 vCPUs (AMD EPYC).", "RPBE single points on 4 structures in our DFT code, with a search for lower electronic states (159 atoms): 117 s on 16 vCPUs (AMD EPYC).", "HSE06-D3(BJ) single points on 4 structures in our DFT code, with a search for lower electronic states (159 atoms): 48 s on one H200.", "ωB97M-V single points on 4 structures in our DFT code, with a search for lower electronic states (159 atoms): 181 s on one H200.", "r²SCAN+rVV10 force constants by finite differences in our DFT code, 5 runs (154 to 159 atoms): 318 to 463 s each on 16 vCPUs (AMD EPYC).", "r²SCAN+rVV10 force constants by finite differences in our DFT code, 2 runs (2 to 5 atoms): 26 to 84 s each on 8 vCPUs (AMD EPYC)."]}